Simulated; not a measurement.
{"formula": "YMn2CP", "space_group": "Cmcm", "property": "optical response and colour of a metal", "method": {"name": "r²SCAN", "program": "dft", "known_error": "In our tests on 21 metals, its reflectance near 633 nm missed the measured one by 4 percentage points in the median, but by 19 to 28 in copper, TiN and AuAl₂, and in an earlier test by 38 in VN."}, "notes": ["The spectrum is that of independent particles, without local fields or spin–orbit coupling. The free electrons' damping isn't calculated, but taken as 0.1 eV. The transitions between bands are smeared by 0.1 eV, and their lifetimes, which would smooth peaks and dips, are left out.", "A reflectance is a flat surface's at normal incidence, and the colour is that of its mirror reflection in daylight. They and ε are means over polarisations. The film is free-standing and has that mean ε, and the sunlight is AM1.5G. The sphere is far smaller than the wavelength, and a value for a range is a mean over photon energy.", "These are the figures of the magnetic order that is given, and can change much with that order. The plasma energy and colour can be far off if the moments are false.", "The remaining notes are on the crystal's structure and ground state.", "r²SCAN can give a metal moments that are too large, or that the real one lacks, and can choose the wrong order."], "caution": "Some of these results are doubtful; see the notes after them.", "structure": {"cell": {"a": 3.647, "b": 10.941, "c": 7.019}, "sites": [["Y", "4c", 0, 0.4609, 0.25], ["Mn", "8f", 0, 0.1673, 0.0552], ["C", "4a", 0, 0, 0], ["P", "4c", 0, 0.735, 0.25]], "relaxed_in": "r²SCAN", "starting_structure": "a calculated one, made by putting other elements into a structure from the Materials Project or the Crystallography Open Database and relaxing it with the learned potential PET-OMat"}, "values": {"unscreened_plasma_energy_of_free_electrons_eV": null, "polarisation_of_plasmon_and_onset": "none, as they are those of the mean ε", "lowest_plasmon_eV": null, "interband_onset_eV": null, "reflectance_percent": {"450 nm": 42, "550 nm": 47, "633 nm": 48, "650 nm": 48}, "permittivity_at_633_nm": {"ε1": 4.6, "ε2": 17}, "interband_ε2": {"0.5 eV": 16, "0.75 eV": 39, "1 eV": 37, "1.25 eV": 28, "1.5 eV": 22, "2 eV": 17, "3 eV": 14, "5 eV": 7.7}, "colour_CIELAB": {"L*": 74, "a*": 0, "b*": 4, "C*": 4}, "sunlight_absorbed_by_an_opaque_piece_percent": 49, "daylight_through_a_10_nm_film_percent": 28, "width_of_hyperbolic_range_eV": 0.0, "absorption_of_a_small_sphere_in_water_um2_per_um3": {"400 to 700 nm": 15, "700 to 1350 nm": 4.9}, "mean_interband_ε2_from_800_to_2500_nm": 30}, "ground_state": {"method": "r²SCAN", "program": "dft", "energy_above_hull_meV_per_atom": 67, "magnetic_order": "antiferromagnetic"}, "notes_on_the_results": {"notes": ["In this method it is a semimetal, whose few free carriers depend on how the Fermi level is smeared. Their plasma energy comes out about 1.1 eV (1.1 along a, 0.5 along b and 1.3 along c), which is too rough to count as a value, and the plasmon gets none either.", "Up to 8 eV, the mean ε₂ of the transitions between bands has a local peak of 38 at 0.9 eV. It is already over 1 at 0.3 eV, the lowest energy that is looked at, so no onset is given.", "At 633 nm, depending on the polarisation, it reflects 46% along a, 49% along b and 47% along c, a contrast of 3 points.", "The absorption of a small sphere of it in water has no strong, clear peak between 0.5 and 5 eV, but rises to 43 μm² per μm³ by 5 eV. The sphere's plasmon needs ε₁ near −3.5 and a small ε₂.", "From 6.30 eV to 8 eV, the highest that is looked at, ε₁ is negative for one polarisation and positive for another, and that is the widest of several such stretches. But to count as hyperbolic it has to be larger in size than ε₂ in both, and no such range is 0.05 eV wide. Within that stretch it comes nearest at 6.49 eV, where ε is 1.2 + 7.3i along a, −1.3 + 7.4i along b and 0.41 + 6.0i along c.", "The remaining notes are on the crystal's structure and ground state.", "The ground state's bands, in r²SCAN, touch or overlap only slightly, and that functional can close a real gap."]}, "run_times": {"this_property": ["r²SCAN single point with independent-particle optics (10 atoms, 750 k-points, 125 bands, k·p interpolation between the k-points, spin-polarised): 1.9 min on 16 vCPUs (AMD EPYC)."]}}